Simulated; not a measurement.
{"formula": "NaMn(CO3)(PO4)", "space_group": "P2_1", "property": "altermagnetism and spin splitting", "method": {"name": "r²SCAN+U (U = 1.7 eV on Mn)", "program": "dft", "known_error": "Its classing of a given order agreed with a second analysis for all 137 antiferromagnets in our tests, so it is as sure as the calculated order and structure."}, "notes": ["These values belong to the calculated collinear order, which may well not be the real one, and another order would have others.", "In the calculated order, spins are opposed in half of the Mn–Mn pairs at 4.75 Å and in half at 5.02 Å. The real crystal's pattern can be another.", "The remaining notes are on the crystal's structure and ground state.", "In our tests on oxides, the gap in r²SCAN with a U missed measured ones by 0.5 eV on average, and was about as often too wide as too narrow.", "r²SCAN+U can choose the wrong magnetic order, or give one to a crystal that really has none."], "caution": "The crystal's structure or ground state is in some doubt; see the notes after the results.", "structure": {"cell": {"a": 5.067, "b": 6.144, "c": 9.048, "beta": 88.14}, "sites": [["Na", "2a", 0.1951, 0, 0.2806], ["Mn", "2a", 0.2332, 0.1901, 0.8442], ["C", "2a", 0.3478, 0.1905, 0.5899], ["P", "2a", 0.2893, 0.6953, 0.9346], ["O", "2a", 0.105, 0.1966, 0.6472], ["O", "2a", 0.1224, 0.7018, 0.0778], ["O", "2a", 0.2238, 0.4994, 0.8363], ["O", "2a", 0.2299, 0.8881, 0.8336], ["O", "2a", 0.4079, 0.1784, 0.4592], ["O", "2a", 0.4154, 0.1873, 0.0275], ["O", "2a", 0.5153, 0.1969, 0.6991]], "relaxed_in": "r²SCAN+U (U = 1.7 eV on Mn)", "starting_structure": "a calculated one from the Materials Project"}, "values": {"is_altermagnet": false, "largest_spin_moment_within_a_sphere_μB": 2.7, "best_other_order_less_best_altermagnet_meV_per_magnetic_atom": -0.8}, "ground_state": {"method": "r²SCAN+U", "program": "dft", "energy_above_hull_meV_per_atom": 13, "magnetic_order": "antiferromagnetic"}, "notes_on_the_results": {"notes": ["It isn't an altermagnet, since a translation takes one spin's atoms to the other's, which makes the two spins' bands the same at every k-point. Of the orders that were searched, the best altermagnet lies 0.8 meV per Mn higher. That compares the best order of each sort on the structure and k-points of the search's rougher runs, and so leaves out what each gains by relaxing.", "The remaining notes are on the crystal's structure and ground state.", "The crystal's relaxation moved far from the starting structure.", "Another structure of this formula, one from the Materials Project in space group P-1, lies 6 meV per atom below the crystal.", "In rougher runs, whose k-points may differ, another magnetic order lies only 0.9 meV per Mn above the one that is given, and has a gap in r²SCAN+U that is about 0.3 eV narrower."]}}